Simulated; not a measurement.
{"material": "amorphous Mg₀.₇Zn₀.₃O₁ on GaN", "family": "amorphous insulators on GaN and silicon carbide", "design": {"channel": "GaN", "host": "Mg", "guest": "Zn", "share": 0.3, "nitrogen": 0}, "what": "one cell of amorphous Mg₀.₇Zn₀.₃O₁", "formula": "Mg47Zn20O67", "method": "Quenched from the melt with the learned potential PET-MAD, which also gave the vibrations, and relaxed with its cell in r²SCAN (our DFT code). The gap with vibrations is from one snapshot, so its difference from the gap at rest is noisy. A gap is at Γ. It passes over one filled level for every 20 anions, and up to as many empty ones that are spread over fewer than ten atoms. The optical permittivity is from r²SCAN in VASP.", "check_against_measurements": {"summary": "Barriers for holes were compared with 18 photoemission values from three groups, mostly of simple oxides on GaN. A change of insulator within one group's values was 0.63 eV off, against 1.03 eV for predicting no change, but among the metal oxides alone it was hardly better than predicting no change. Barriers for electrons failed the same check (1.6 eV off, no better than no change), and oxynitrides, the interface's own dipole and the other properties are unchecked.", "properties": {"barrier for holes": {"bar": "missed, with an error in a change of 0.63 eV, where 0.5 was allowed and predicting no change gives 1.03", "least_change_taken_as_resolved": "0.65 eV"}}, "failed": {"barrier for electrons": "an error in a change of 1.63 eV, against a bar of 0.50 and 1.60 for predicting no change"}}, "known_limit": "Against 12 measured cases on GaN and SiC, ten of this method's conduction edges were within about 0.8 eV, as often high as low. MgO's was about 3 eV too low, and that of an oxide of Al and Ti 1.5 eV too high. So a change in the barrier for electrons between insulators was no better than predicting none.", "caveats": ["By our own rule, a cell is partly crystallised if its cations' strongest Bragg peak is over half a perfect crystal's. Glassy ones have 0.15 to 0.4 of it, and some lie between.", "The hybrid's gaps of these glasses can miss those of real films by about 2 eV either way. Silica's is 9.9 eV against a measured 8.9 (Afanas'ev and Stesmans, 2000), and MgO's barriers on GaN are 2.3 eV for holes and 0.1 for electrons, against a measured 1.2 and 2.8 (Supardan and colleagues, 2019)."], "quench_ps": 15.0, "partly_crystallised": false, "density_g_cm3": 3.776, "optical_permittivity_zz": 3.271, "gap_ev": {"r2scan": 2.519, "hse06": 3.596, "dielectric_dependent_pbe0": 4.854, "dielectric_dependent_pbe0_with_vibrations": 4.612}, "cations": {"Mg": {"anions_around": 4.468, "median_bond_angstrom": 2.022}, "Zn": {"anions_around": 4.0, "median_bond_angstrom": 1.979}}, "largest_force_left_ev_angstrom": 0.034, "structure_from_learned_potential": {"lattice_angstrom": [[11.654, 0.0, 0.0], [0.0, 11.654, 0.0], [0.0, 0.0, 11.654]], "sites_fractional": [["Mg", 0.8136, 0.2198, 0.3047], ["O", 0.9933, 0.4613, 0.1441], ["O", 0.5313, 0.5486, 0.7628], ["Mg", 0.9639, 0.4676, 0.3356], ["O", 0.549, 0.4158, 0.202], ["O", 0.6189, 0.5835, 0.4145], ["O", 0.1633, 0.7573, 0.5729], ["O", 0.8253, 0.5509, 0.2818], ["Mg", 0.5259, 0.5743, 0.2684], ["Mg", 0.9149, 0.6147, 0.1573], ["O", 0.6867, 0.43, 0.9715], ["O", 0.8855, 0.0823, 0.0841], ["O", 0.1534, 0.4286, 0.9283], ["O", 0.1612, 0.6685, 0.0761], ["Mg", 0.3172, 0.8028, 0.662], ["O", 0.8264, 0.2158, 0.6625], ["O", 0.99, 0.0576, 0.8285], ["Mg", 0.3487, 0.3555, 0.4672], ["Zn", 0.0751, 0.322, 0.1871], ["O", 0.0673, 0.7743, 0.8432], ["O", 0.844, 0.6809, 0.7366], ["O", 0.978, 0.2794, 0.3169], ["Mg", 0.6954, 0.863, 0.9931], ["Mg", 0.2807, 0.4839, 0.8384], ["Mg", 0.331, 0.7187, 0.394], ["Mg", 0.7381, 0.0773, 0.6353], ["Mg", 0.5696, 0.2286, 0.3914], ["Mg", 0.9134, 0.7111, 0.8846], ["O", 0.4003, 0.4182, 0.9472], ["Zn", 0.3231, 0.5703, 0.605], ["Mg", 0.0222, 0.1074, 0.1864], ["O", 0.7339, 0.8346, 0.3932], ["Mg", 0.8108, 0.7859, 0.6023], ["O", 0.0779, 0.949, 0.1587], ["Zn", 0.2195, 0.5187, 0.3119], ["O", 0.2781, 0.9663, 0.4406], ["Mg", 0.4732, 0.0749, 0.0691], ["Zn", 0.3964, 0.3896, 0.1272], ["O", 0.0782, 0.611, 0.322], ["Mg", 0.685, 0.6262, 0.7419], ["Zn", 0.9232, 0.9118, 0.0738], ["O", 0.6204, 0.1039, 0.5199], ["Mg", 0.6905, 0.0136, 0.3886], ["Mg", 0.3812, 0.9267, 0.3122], ["Mg", 0.9001, 0.555, 0.625], ["Zn", 0.7766, 0.6612, 0.3908], ["Zn", 0.5229, 0.1919, 0.6229], ["O", 0.5351, 0.9113, 0.0293], ["O", 0.3578, 0.0217, 0.18], ["O", 0.7482, 0.4622, 0.657], ["Zn", 0.6333, 0.8155, 0.2495], ["Mg", 0.2118, 0.2748, 0.9827], ["Mg", 0.7133, 0.4315, 0.2732], ["O", 0.7243, 0.3322, 0.4133], ["O", 0.3984, 0.2216, 0.3666], ["O", 0.6882, 0.0, 0.7833], ["O", 0.32, 0.4196, 0.6873], ["Zn", 0.3211, 0.0666, 0.7669], ["O", 0.4432, 0.0712, 0.8885], ["O", 0.8652, 0.5916, 0.9987], ["Zn", 0.7028, 0.6014, 0.0149], ["Mg", 0.1348, 0.5072, 0.0708], ["Mg", 0.0471, 0.7176, 0.4539], ["O", 0.5722, 0.269, 0.7805], ["Zn", 0.5217, 0.7465, 0.0534], ["O", 0.2313, 0.4064, 0.1832], ["O", 0.8965, 0.3232, 0.8925], ["Mg", 0.1143, 0.679, 0.7147], ["O", 0.9573, 0.4353, 0.5015], ["Mg", 0.6372, 0.3121, 0.0912], ["Mg", 0.8594, 0.9554, 0.7971], ["Mg", 0.11, 0.4169, 0.5733], ["O", 0.4934, 0.81, 0.3455], ["Mg", 0.9355, 0.9965, 0.4899], ["Zn", 0.8442, 0.3272, 0.5427], ["O", 0.5119, 0.3532, 0.5338], ["O", 0.6465, 0.7555, 0.6289], ["Mg", 0.5587, 0.7315, 0.4881], ["O", 0.0609, 0.082, 0.55], ["O", 0.3672, 0.1519, 0.6288], ["O", 0.207, 0.2741, 0.5087], ["O", 0.159, 0.126, 0.2955], ["O", 0.0848, 0.2093, 0.0642], ["O", 0.8555, 0.0526, 0.3553], ["O", 0.2673, 0.2132, 0.8396], ["O", 0.227, 0.9449, 0.7072], ["Mg", 0.1521, 0.9546, 0.3203], ["O", 0.0253, 0.8809, 0.407], ["Mg", 0.872, 0.8846, 0.2965], ["Mg", 0.1546, 0.9325, 0.555], ["Mg", 0.3004, 0.1287, 0.4751], ["Mg", 0.7257, 0.0779, 0.1354], ["O", 0.3671, 0.2286, 0.0736], ["Mg", 0.4488, 0.6797, 0.8337], ["O", 0.6184, 0.6651, 0.1565], ["O", 0.078, 0.2989, 0.6984], ["O", 0.8496, 0.8611, 0.9332], ["Mg", 0.4072, 0.9063, 0.9175], ["Mg", 0.4197, 0.2436, 0.9025], ["O", 0.6266, 0.7124, 0.9078], ["Mg", 0.1161, 0.9393, 0.8344], ["O", 0.8935, 0.6781, 0.5064], ["O", 0.7832, 0.3217, 0.1659], ["O", 0.4006, 0.703, 0.5471], ["Mg", 0.2409, 0.2631, 0.6823], ["O", 0.932, 0.7762, 0.1839], ["O", 0.2493, 0.4973, 0.4738], ["O", 0.3637, 0.6025, 0.2701], ["Mg", 0.0305, 0.4033, 0.8162], ["Mg", 0.7616, 0.3329, 0.7807], ["Zn", 0.2276, 0.9648, 0.0968], ["O", 0.8481, 0.9483, 0.624], ["Mg", 0.21, 0.7398, 0.9307], ["O", 0.7362, 0.9096, 0.1588], ["O", 0.241, 0.9108, 0.9468], ["Mg", 0.6489, 0.4508, 0.5153], ["O", 0.2793, 0.6511, 0.7797], ["Zn", 0.487, 0.4047, 0.6914], ["Zn", 0.9969, 0.1586, 0.6902], ["Zn", 0.6072, 0.1117, 0.8696], ["Zn", 0.5966, 0.8697, 0.7334], ["Mg", 0.9557, 0.1714, 0.9557], ["Zn", 0.0937, 0.7523, 0.2093], ["O", 0.2507, 0.812, 0.2652], ["Zn", 0.5485, 0.4588, 0.9019], ["Zn", 0.0797, 0.2032, 0.4273], ["Mg", 0.3089, 0.699, 0.1469], ["O", 0.444, 0.8358, 0.7713], ["O", 0.6511, 0.1347, 0.2759], ["O", 0.051, 0.5291, 0.7006], ["O", 0.3772, 0.7155, 0.9904], ["Mg", 0.8608, 0.4119, 0.0356], ["O", 0.6184, 0.1585, 0.0272], ["Mg", 0.3079, 0.179, 0.2293]]}, "structure_after_r2scan": {"lattice_angstrom": [[12.209, 0.201, 0.262], [0.201, 11.089, 0.026], [0.262, 0.026, 11.449]], "sites_fractional": [["Mg", 0.8047, 0.2216, 0.3183], ["O", 0.9982, 0.4455, 0.1477], ["O", 0.5366, 0.553, 0.7259], ["Mg", 0.9668, 0.4594, 0.3346], ["O", 0.5576, 0.3993, 0.231], ["O", 0.6225, 0.5764, 0.413], ["O", 0.1671, 0.7156, 0.5517], ["O", 0.8329, 0.5493, 0.2798], ["Mg", 0.5104, 0.5782, 0.2752], ["Mg", 0.9241, 0.6137, 0.155], ["O", 0.6866, 0.4227, 0.9485], ["O", 0.8838, 0.0795, 0.097], ["O", 0.1675, 0.4332, 0.9378], ["O", 0.1618, 0.6735, 0.0711], ["Mg", 0.3576, 0.9179, 0.6112], ["O", 0.8292, 0.2269, 0.6864], ["O", 0.9775, 0.0411, 0.8315], ["Mg", 0.3536, 0.3693, 0.4811], ["Zn", 0.0771, 0.2928, 0.1887], ["O", 0.0696, 0.7733, 0.8439], ["O", 0.8404, 0.7121, 0.7313], ["O", 0.9714, 0.252, 0.3147], ["Mg", 0.686, 0.8644, 0.9647], ["Mg", 0.2924, 0.4811, 0.8383], ["Mg", 0.2987, 0.7326, 0.4319], ["Mg", 0.7432, 0.0871, 0.6684], ["Mg", 0.546, 0.2656, 0.3537], ["Mg", 0.9242, 0.6942, 0.8761], ["O", 0.42, 0.4325, 0.9327], ["Zn", 0.3037, 0.5894, 0.6012], ["Mg", 0.9861, 0.0819, 0.2264], ["O", 0.7155, 0.8321, 0.4077], ["Mg", 0.7914, 0.7988, 0.5817], ["O", 0.0884, 0.9495, 0.1758], ["Zn", 0.2325, 0.5136, 0.3061], ["O", 0.2919, 0.9437, 0.4497], ["Mg", 0.4693, 0.0784, 0.0793], ["Zn", 0.3995, 0.4108, 0.116], ["O", 0.0851, 0.5936, 0.3137], ["Mg", 0.6888, 0.6397, 0.739], ["Zn", 0.9005, 0.9051, 0.0702], ["O", 0.6174, 0.0485, 0.5758], ["Mg", 0.6858, 0.0123, 0.4191], ["Mg", 0.3813, 0.906, 0.2918], ["Mg", 0.9005, 0.5706, 0.6284], ["Zn", 0.7702, 0.6558, 0.3935], ["Zn", 0.5077, 0.1748, 0.6154], ["O", 0.5347, 0.8897, 0.0479], ["O", 0.342, 0.0265, 0.1774], ["O", 0.7597, 0.4765, 0.6672], ["Zn", 0.6042, 0.8177, 0.2019], ["Mg", 0.2225, 0.2737, 0.9911], ["Mg", 0.7089, 0.4462, 0.2872], ["O", 0.7385, 0.3414, 0.4306], ["O", 0.3905, 0.2326, 0.3661], ["O", 0.6952, 0.9856, 0.8122], ["O", 0.3206, 0.4182, 0.6713], ["Zn", 0.3147, 0.0537, 0.8], ["O", 0.4462, 0.0692, 0.9091], ["O", 0.8749, 0.5761, 0.9983], ["Zn", 0.7203, 0.5939, 0.0152], ["Mg", 0.1396, 0.5034, 0.0902], ["Mg", 0.0434, 0.7087, 0.4409], ["O", 0.5508, 0.2516, 0.7716], ["Zn", 0.5162, 0.7029, 0.0239], ["O", 0.2166, 0.3755, 0.1946], ["O", 0.913, 0.3172, 0.911], ["Mg", 0.1251, 0.6779, 0.7139], ["O", 0.9654, 0.4297, 0.5067], ["Mg", 0.6388, 0.3244, 0.0902], ["Mg", 0.8652, 0.9175, 0.788], ["Mg", 0.0909, 0.4077, 0.6003], ["O", 0.4916, 0.7805, 0.3204], ["Mg", 0.9396, 0.9966, 0.4853], ["Zn", 0.8416, 0.3381, 0.5566], ["O", 0.5166, 0.3399, 0.5293], ["O", 0.6356, 0.7622, 0.6266], ["Mg", 0.5602, 0.7388, 0.476], ["O", 0.0501, 0.0896, 0.5543], ["O", 0.36, 0.1183, 0.6183], ["O", 0.2031, 0.2987, 0.5131], ["O", 0.1778, 0.1293, 0.3247], ["O", 0.1055, 0.1757, 0.0591], ["O", 0.8535, 0.0384, 0.3504], ["O", 0.2841, 0.223, 0.8414], ["O", 0.2152, 0.9506, 0.6987], ["Mg", 0.1709, 0.952, 0.3199], ["O", 0.0522, 0.884, 0.4222], ["Mg", 0.8267, 0.8735, 0.2856], ["Mg", 0.1434, 0.925, 0.5552], ["Mg", 0.2901, 0.1303, 0.4594], ["Mg", 0.722, 0.0853, 0.1458], ["O", 0.3751, 0.2449, 0.0748], ["Mg", 0.4405, 0.7053, 0.7287], ["O", 0.6134, 0.6408, 0.1426], ["O", 0.0871, 0.2876, 0.7245], ["O", 0.8445, 0.8386, 0.9376], ["Mg", 0.4115, 0.8972, 0.9321], ["Mg", 0.4277, 0.2504, 0.9017], ["O", 0.6366, 0.6924, 0.9009], ["Mg", 0.112, 0.9414, 0.8309], ["O", 0.891, 0.6844, 0.4948], ["O", 0.7747, 0.3195, 0.1722], ["O", 0.4061, 0.7393, 0.5612], ["Mg", 0.2433, 0.2521, 0.6825], ["O", 0.9326, 0.7811, 0.1906], ["O", 0.3246, 0.5411, 0.4362], ["O", 0.3695, 0.5571, 0.1966], ["Mg", 0.0411, 0.4041, 0.8427], ["Mg", 0.7844, 0.3547, 0.808], ["Zn", 0.2049, 0.0171, 0.0805], ["O", 0.8449, 0.9564, 0.6183], ["Mg", 0.2179, 0.7447, 0.9205], ["O", 0.7291, 0.9065, 0.1524], ["O", 0.2407, 0.9348, 0.9346], ["Mg", 0.6441, 0.4514, 0.5362], ["O", 0.2792, 0.6464, 0.7721], ["Zn", 0.4787, 0.3959, 0.6931], ["Zn", 0.9891, 0.1593, 0.7016], ["Zn", 0.6011, 0.112, 0.8784], ["Zn", 0.5896, 0.9132, 0.7002], ["Mg", 0.9659, 0.1547, 0.965], ["Zn", 0.0933, 0.7716, 0.197], ["O", 0.2562, 0.7938, 0.2736], ["Zn", 0.5576, 0.4936, 0.8845], ["Zn", 0.0797, 0.2167, 0.4378], ["Mg", 0.3045, 0.7004, 0.1358], ["O", 0.4426, 0.8803, 0.7575], ["O", 0.6511, 0.1345, 0.303], ["O", 0.035, 0.5352, 0.7195], ["O", 0.3722, 0.731, 0.9808], ["Mg", 0.8725, 0.399, 0.0567], ["O", 0.614, 0.1589, 0.0414], ["Mg", 0.3005, 0.2057, 0.2314]]}, "run_times": ["r²SCAN and HSE06 on the channel's crystal in our DFT code (4 atoms): 11 s on 16 vCPUs (Intel Xeon).", "melt, quench and vibrations of the glass with PET-MAD, 6 runs (134 atoms): 1,237 to 2,150 s each on 4 vCPUs (AMD EPYC, Intel Xeon).", "r²SCAN relaxation of the glass in our DFT code, 6 runs (134 atoms): 234 to 1,170 s each on 16 vCPUs (Intel Xeon).", "levels of the glass in our DFT code, once with HSE06 and twice with dielectric-dependent PBE0, 6 runs (134 atoms): 468 to 770 s each on 16 vCPUs (Intel Xeon).", "melt and quench of the insulator on the channel with PET-MAD, 10 runs (317 atoms): 595 to 2,212 s each on 16 vCPUs (AMD EPYC, Intel Xeon).", "r²SCAN relaxation of the stack in our DFT code, 10 runs (407 atoms): 299 to 1,074 s each on 16 vCPUs (Intel Xeon)."]}